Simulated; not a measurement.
{"formula": "K6CdTe4", "space_group": "P6_3mc", "property": "band gap under pressure", "method": {"name": "r²SCAN+rVV10, from cells of slightly less and more volume with the shape and atoms relaxed, at 0 K", "program": "dft", "known_error": "In our tests of r²SCAN on nine mostly stiff crystals without moments, the gap's dE/d ln V was on average 1.0 eV from the measured one and its dE/dP 7 meV per GPa, though a soft crystal's error per GPa can be many times that."}, "notes": ["The slopes leave out spin–orbit coupling, which can change them.", "The remaining notes are on the crystal's structure and ground state.", "The gap in r²SCAN+rVV10 is typically 20 to 30% too narrow, by our tests.", "With spin–orbit coupling a gap in r²SCAN+rVV10 is usually too narrow, so it needn't be nearer the real one than the gap without."], "caution": "The crystal's structure or ground state is in some doubt; see the notes after the results.", "values": {"gap_slope_with_pressure_meV_per_GPa": -131, "gap_slope_with_log_volume_eV": 1.77, "least_direct_gap_slope_with_log_volume_eV": 1.77, "hydrostatic_bulk_modulus_GPa": 13.5}, "structure": {"cell": {"a": 11.068, "c": 8.156}, "sites": [["K", "6c", 0.1499, 0.8501, 0], ["K", "6c", 0.4788, 0.5212, 0.3098], ["Cd", "2b", "1/3", "2/3", 0.6856], ["Te", "2b", "1/3", "2/3", 0.0381], ["Te", "6c", 0.1906, 0.8094, 0.5815]], "relaxed_in": "r²SCAN+rVV10", "starting_structure": "a calculated one from the Materials Project"}, "ground_state": {"method": "r²SCAN+rVV10", "program": "dft", "energy_above_hull_meV_per_atom": 0, "band_gap_eV": 1.91, "band_gap_with_spin_orbit_eV": 1.76, "magnetic_order": "none"}, "notes_on_the_results": {"notes": ["With 2% less and more volume (steps of 0.02 in ln V), and the shape and atoms relaxed, the pressure changes by +0.26 and −0.28 GPa, which is a bulk modulus of 13.5 GPa. Each 1% of volume changes a by 0.04% and c by 0.92%.", "The r²SCAN+rVV10 gap changes by −38 meV when squeezed and by +33 meV when stretched, so dE/d ln V is 1.77 eV and dE/dP is −131.2 meV per GPa.", "The gap stays direct, so the least direct gap has nearly the same slope.", "The remaining notes are on the crystal's structure and ground state.", "The ground state's band edges weren't searched for again with spin–orbit coupling, so its gap with that may be too wide."]}, "run_times": {"this_property": ["r²SCAN+rVV10 relaxation in a fixed cell, 7 runs (22 atoms, 80 k-points): from 37 s (3 steps) to 51 s (4 steps) on 16 vCPUs (AMD EPYC), summing to 4.8 min.", "r²SCAN+rVV10 single point with band energies, 3 runs (22 atoms, 12 k-points, bands at 18 k-points): 13 to 17 s each on 16 vCPUs (AMD EPYC), summing to 47 s.", "Together these used 89 vCPU-minutes."]}}